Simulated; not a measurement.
{"formula": "Cs6Au5Br", "space_group": "C2/m", "property": "Mössbauer parameters", "of": {"nucleus": "197Au"}, "method": {"name": "r²SCAN", "program": "dft", "known_error": "Those of linear gold(I) were 11 to 38% too small, and those of square-planar gold(III) up to 1.9 mm/s off, most of all where the measured one is near zero."}, "notes": ["Spin–orbit coupling is left out, which can move the gradients at and beside Au. In our tests it moved some heavy elements' by next to nothing, and Bi's in Bi₂Se₃ by over half.", "The line was fitted to shifts from −1.47 to +2.45 mm/s, so one outside that range may be further off.", "The remaining notes are on the crystal's structure and ground state.", "In an intermetallic compound, boride, carbide or silicide of a transition metal, the gap in r²SCAN can be too wide as well as too narrow."], "structure": {"cell": {"a": 8.92, "b": 15.452, "c": 8.922, "beta": 109.47}, "sites": [["Cs", "4i", 0.2505, 0, 0.7493], ["Cs", "8j", 0.2496, 0.3337, 0.7499], ["Au", "2a", 0, 0, 0], ["Au", "4g", 0, 0.3336, 0], ["Au", "4h", 0, 0.1668, 0.5], ["Br", "2d", 0, 0.5, 0.5]], "relaxed_in": "r²SCAN", "starting_structure": "a calculated one from the Alexandria database"}, "values": {"sites": {"Au1": {"isomer_shift_mm_per_s": null, "quadrupole_splitting_mm_per_s": 0.01, "Vzz_1e21_V_per_m2": 0.074, "asymmetry": 0.4, "Vzz_axis": "at 45° to its shortest bond (to Cs)"}, "Au2": {"isomer_shift_mm_per_s": null, "quadrupole_splitting_mm_per_s": 0.01, "Vzz_1e21_V_per_m2": 0.049, "asymmetry": 0.75, "Vzz_axis": "at 40° to its shortest bond (to Cs)"}, "Au3": {"isomer_shift_mm_per_s": null, "quadrupole_splitting_mm_per_s": -0.01, "Vzz_1e21_V_per_m2": -0.063, "asymmetry": 0.23, "Vzz_axis": "at 54° to its shortest bond (to Cs)"}}}, "ground_state": {"method": "r²SCAN", "program": "dft", "energy_above_hull_meV_per_atom": 55, "magnetic_order": "none"}, "notes_on_the_results": {"notes": ["The parameters are for atoms at rest. Velocities are for the γ ray of 77.3 keV. The splitting has the sign of eQVzz, for the ground level's tabulated quadrupole moment Q of +547 mb (Stone, IAEA, INDC(NDS)-0833, 2021). A site's number counts its element's sites in the structure's order.", "At Au1 the isomer shift comes out as +8.56 mm/s.", "At Au2 the isomer shift comes out as +8.56 mm/s.", "At Au3 the isomer shift comes out as +8.54 mm/s.", "By Löwdin's projections in the DFT code, Au1's d orbitals hold 9.84 electrons, and dxy + dx²−y² − (dxz + dyz)/2 − dz² is 0.00, with z along the axis of Vzz; Au2's d orbitals hold 9.84 electrons, and dxy + dx²−y² − (dxz + dyz)/2 − dz² is 0.00, with z along the axis of Vzz; Au3's d orbitals hold 9.84 electrons, and dxy + dx²−y² − (dxz + dyz)/2 − dz² is 0.00, with z along the axis of Vzz. These counts move charge from anions to cations, so they compare only between sites with like neighbours, and to about 0.03 electron. A positive imbalance makes Vzz more positive, but uneven p orbitals, which aren't counted, often outweigh it.", "The isomer shift is against a source in Pt, from the density at the nucleus by a straight line that is fitted to the measured shifts of 12 sites. It misses those by nearly a fifth of their range, so the shift isn't given as a value."]}, "run_times": {"this_property": ["r²SCAN single point with electric field gradients (12 atoms, 80 k-points): 52 s on 4 vCPUs (Intel Xeon).", "r²SCAN single point (12 atoms, 80 k-points): 14 s on 16 vCPUs (Intel Xeon).", "Together these used 7.2 vCPU-minutes."]}}